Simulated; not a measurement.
{"formula": "MgAl2S4", "space_group": "Pnma", "property": "point defect", "of": {"defect": "S vacancy", "site": ["S", "8d", 0.158, 0.5048, 0.2396]}, "method": {"name": "r²SCAN supercell at one k-point, searched from several starting structures in PBEsol, corrected for its size, and set against HSE06's band edges", "program": "VASP 6.6.1, with our DFT code for the band edges and the permittivity, and pydefect 0.10.1 for the correction", "known_error": "Seven anion vacancies' levels were 0.6 eV from measured ones on average; formation energies were 0.5 eV off for Schottky and Frenkel pairs, nearly all in halides, and a like calculation of neutral oxygen vacancies was 0.8 eV off."}, "notes": ["The remaining notes are on the crystal's structure and ground state.", "The gap in r²SCAN is typically 20 to 30% too narrow, by our tests."], "caution": "Some of these results are doubtful; see the notes after them.", "structure": {"cell": {"a": 12.549, "b": 7.234, "c": 5.925}, "sites": [["Mg", "4c", 0.2347, 0.25, 0.4979], ["Al", "4a", 0, 0, 0], ["Al", "4c", 0.4149, 0.25, 0.91], ["S", "4c", 0.0739, 0.25, 0.7711], ["S", "4c", 0.4158, 0.25, 0.2868], ["S", "8d", 0.158, 0.5048, 0.2396]], "relaxed_in": "r²SCAN", "starting_structure": "a measured one from the Crystallography Open Database"}, "values": {"host_band_gap_eV": 4.06, "stable_charges": [2, 0, -1], "further_charges_may_be_stable": true, "transition_levels": [{"charges": "+2/0", "above_valence_band_eV": 2.37, "below_conduction_band_eV": 1.69}, {"charges": "0/-1", "above_valence_band_eV": 3.88, "below_conduction_band_eV": 0.19}], "formation_energy_with_fermi_level_at_valence_band_top_eV": {"+2": -2.85, "+1": -0.45, "0": 1.89, "-1": 5.77, "-2": 10.07}, "formation_energy_with_fermi_level_in_mid_gap_eV": 1.21, "growth_for_these_energies": {"favours_the_defect": "most", "chemical_potentials_from_elements_at_0_K_eV": {"S": -2.15}, "in_equilibrium_with": ["elemental Al", "solid MgS from the Materials Project"]}, "opposite_growth": {"chemical_potentials_from_elements_at_0_K_eV": {"S": 0.0}, "in_equilibrium_with": ["elemental S"], "adds_to_formation_energy_eV": 2.15}, "unpaired_electrons": {"+2": 0, "0": 0, "-1": 1}, "capture_of_a_carrier": {"charge_before": 0, "captures": "hole", "zero_phonon_line_eV": 2.34, "relaxation_energy_eV": 0.99, "mean_phonon_energy_meV": 37, "huang_rhys_factor": 26.7, "classical_barrier_to_nonradiative_capture_eV": 0.46, "emission_peak_if_radiative_eV": 1.35, "emission_width_at_300_K_eV": 0.58}}, "ground_state": {"method": "r²SCAN", "program": "our DFT code", "energy_above_hull_meV_per_atom": 0, "magnetic_order": "none"}, "notes_on_the_results": {"notes": ["Charges from +2 to −2 were calculated, in a supercell of 112 atoms whose images lie 13.9 Å apart. There, at one mean-value k-point, away from Γ, VASP relaxed 16 defect structures with PBEsol, and then, with r²SCAN, the best at each charge that the defect held. A relaxation stops, often at its first step in the second functional, once it is predicted to gain under 4 meV more in the first or 8 meV in the second, and that gain is counted. One that runs out of steps may have up to 50 meV left. The size correction (after Kumagai and Oba) uses a static permittivity of 9.3 to 10.1 by axis. Of three sites it is on the one that is lowest at a charge of +2, by 0.77 and 1.08 eV in PBEsol. Its other charges were started only there, and on another site its levels may differ.", "Aligned by the mean electrostatic potential, HSE06's valence-band top lies 0.44 eV below r²SCAN's, and its conduction-band bottom 0.08 eV above r²SCAN's, whose gap is 3.53 eV with the supercell's settings. Unless it is said below, a deep level stays put while those edges move, so its depth changes by that edge's shift.", "The level (+2/0) takes more than one electron at once, but there the charge +1 lies 0.03 eV higher, so near that a negative U isn't shown.", "At a charge of +2, one Al atom nearby moves 1.2 Å away from the site, and then has 4 S at 2.20 to 2.38 Å. At a charge of 0, its 2 nearest Al (at first 2.24 to 2.44 Å away) move by up to 0.2 Å outwards and 0.5 Å inwards, and its 2 nearest Mg (at first 2.58 to 2.65 Å away) move about 0.05 Å outwards. At a charge of −1, with one unpaired electron and 36% of the atoms' spin on one Al, its 2 nearest Al (at first 2.24 to 2.44 Å away) move by up to 0.1 Å outwards and 0.6 Å inwards, and its 2 nearest Mg (at first 2.58 to 2.65 Å away) move by up to 0.1 Å outwards and 0.2 Å inwards.", "At a charge of 0 the defect can capture a hole from the valence-band top, which frees 2.34 eV. The atoms then move, by 3.1 amu^½ Å in mass-weighted distance, and give 0.99 eV to phonons, so the emission peaks at 1.35 eV. Of that relaxation, 0.16 eV is the correction for the cell's size, mostly for the ions' polarisation beyond it. The motion and its forces are only those within the cell. By the forces that set off that motion, the phonons' mean energy is 37 meV, and so the Huang–Rhys factor is 27. That makes the band 0.45 eV wide at half its height in the cold, and 0.58 eV at 300 K. The two states' parabolas cross 0.46 eV up, which is the classical barrier to capture without light. Any error in HSE06's gap passes into these energies. This capture is at the level (+1/0), 2.34 eV above the valence-band top and 1.72 eV below the conduction-band bottom. That isn't among the levels above, since the state at a charge of +1 misses being stable by 0.03 eV where it comes nearest. In that state, with one unpaired electron and 45% of the atoms' spin on one Al, its 2 nearest Al (at first 2.24 to 2.44 Å away) move by up to 0.3 Å outwards and 0.2 Å inwards, and its 2 nearest Mg (at first 2.58 to 2.65 Å away) move about 0.2 Å outwards. Stiff modes rule the phonons' mean energy, so the Huang–Rhys factor is a lower bound. The hole is taken from its band's edge, though by this method it first traps itself in this crystal, by 0.26 eV, which would lower the zero-phonon line by as much. In our tests in GaN, this method's emission peaks were 0.15 to 0.9 eV too low.", "With the Fermi level less than 1.42 eV above the valence-band top its energy is below zero, so it would form until it had pushed the Fermi level back.", "Only the nearest neighbours are listed, so longer bonds may be left out. HSE06 often makes so wide a gap too narrow, by a few tenths of an eV or, in the widest, by over 2 eV, so levels may lie further from one edge or both than is given, and one just inside the true gap may be missed. The edges' error also passes into the formation energies of charged states, and of those with a shallow or localised carrier.", "The remaining notes are on the crystal's structure and ground state.", "Only estimates put some other structures of this formula higher, so one may still be lower. They rest on stored DFT results in ABINIT's r²SCAN, shifted by a fit to the scale of our DFT code's r²SCAN. Only the shift depends on structures that a learned potential relaxed."]}, "run_times": {"this_property": ["Our DFT code, r²SCAN single point (28 atoms, 16 k-points): 13 s on 4 vCPUs (AMD EPYC).", "Our DFT code, HSE06 single point with band energies (28 atoms, 18 k-points, bands at 4 k-points): 3.2 min on 16 vCPUs (AMD EPYC).", "Our DFT code, r²SCAN single point with band energies (28 atoms, 40 k-points, bands at 4 k-points): 18 s on 4 vCPUs (AMD EPYC).", "Our DFT code, r²SCAN DFPT Γ-point phonons, permittivity and Born charges with their ground state (28 atoms, 16 k-points, further k-points of its own for the field's response): 67 s on 16 vCPUs (AMD EPYC).", "pydefect, finite-size charge corrections, 18 runs: 1 to 3 s each on 4 vCPUs, summing to 37 s.", "Its runs, timed or not, include those on the perfect crystal, and any on an element, but not those behind its hull of competing phases."]}}